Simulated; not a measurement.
{"formula": "LuNiZn4", "space_group": "P-6m2", "property": "optical response and colour of a metal", "method": {"name": "r²SCAN", "program": "dft", "known_error": "In our tests on 21 metals, its reflectance near 633 nm missed the measured one by 4 percentage points in the median, but by 19 to 28 in copper, TiN and AuAl₂, and in an earlier test by 38 in VN."}, "notes": ["The spectrum is that of independent particles, without local fields or spin–orbit coupling. The free electrons' damping isn't calculated, but taken as 0.1 eV. The transitions between bands are smeared by 0.1 eV, and their lifetimes, which would smooth peaks and dips, are left out.", "A reflectance is a flat surface's at normal incidence, and the colour is that of its mirror reflection in daylight. They and ε are means over polarisations. The film is free-standing and has that mean ε, and the sunlight is AM1.5G. The sphere is far smaller than the wavelength, and a value for a range is a mean over photon energy. The dip is the lowest clear local minimum from 390 to 750 nm, and its place is only rough.", "The lowest plasmon is taken as the first energy at which ε₁ rises through zero with an ε₂ under 2, or under 5 if that zero is sharp. The strongest peak of energy loss can lie far higher. Over 8 eV ε₁ often grazes zero, so the plasmon can be many eV wide, and another zero could have counted. Its energy hasn't been tested against measurement."], "structure": {"cell": {"a": 5.059, "c": 4.139}, "sites": [["Lu", "1a", 0, 0, 0], ["Ni", "1c", "1/3", "2/3", 0], ["Zn", "1e", "2/3", "1/3", 0], ["Zn", "3k", 0.4968, 0.5032, 0.5]], "relaxed_in": "r²SCAN", "starting_structure": "a calculated one, made by putting other elements into a structure from the Materials Project or the Crystallography Open Database and relaxing it with the learned potential PET-OMat"}, "values": {"unscreened_plasma_energy_of_free_electrons_eV": 4.88, "least_unscreened_plasma_energy_over_polarisations_eV": 4.51, "polarisation_of_plasmon_and_onset": "along c", "lowest_plasmon_eV": 13.57, "interband_onset_eV": null, "reflectance_percent": {"450 nm": 51, "550 nm": 52, "633 nm": 53, "650 nm": 52}, "permittivity_at_633_nm": {"ε1": -2.1, "ε2": 17}, "dip_in_reflectance": {"wavelength_nm": 410, "reflectance_percent": 46}, "interband_ε2": {"0.5 eV": 131, "0.75 eV": 56, "1 eV": 24, "1.25 eV": 17, "1.5 eV": 12, "2 eV": 16, "3 eV": 12, "5 eV": 9.2}, "plasmonic_quality_−ε1/ε2_at_633_nm": 0.13, "colour_CIELAB": {"L*": 77, "a*": 0, "b*": 1, "C*": 1}, "sunlight_absorbed_by_an_opaque_piece_percent": 36, "daylight_through_a_10_nm_film_percent": 28, "width_of_hyperbolic_range_eV": 0.0, "absorption_of_a_small_sphere_in_water_um2_per_um3": {"400 to 700 nm": 19, "700 to 1350 nm": 6.7}, "mean_interband_ε2_from_800_to_2500_nm": 40}, "ground_state": {"method": "r²SCAN", "program": "dft", "energy_above_hull_meV_per_atom": 11, "magnetic_order": "none"}, "notes_on_the_results": {"notes": ["The free electrons' plasma energy is 4.88 eV (4.5 across c and 5.6 along c). The plasmon is given for light polarised along c, where the crystal conducts best. That polarisation's ε₁ first rises through zero at 1.71 eV, but with an ε₂ of 11 that is too damped to count as a plasmon. The lowest zero that is sharp, or has little loss, is the plasmon at 13.57 eV.", "Up to 8 eV, the mean ε₂ of the transitions between bands has a local peak of 16 at 2.0 eV. For light polarised along c, the ε₂ of the transitions between bands is already over 1 at 0.3 eV, the lowest energy that is looked at, so no onset is given. A clear window, in which it stays under 1 just above the plasmon, is looked for only where the plasmon lies under 5 eV.", "At 633 nm, depending on the polarisation, it reflects 51% across c and 58% along c, a contrast of 7 points.", "Between 0.5 and 5 eV, a small sphere of it in water absorbs with its most prominent peak at 1.66 eV, where its cross-section for each volume is 15 μm² per μm³ and ε is −3.2 + 9.4i for the polarisation that absorbs most. By 5 eV that cross-section has risen further, to 58. The sphere's plasmon needs ε₁ near −3.5 and a small ε₂.", "From 1.71 eV to 1.89 eV, ε₁ is negative for one polarisation and positive for another, and that is the widest of several such stretches. But to count as hyperbolic it has to be larger in size than ε₂ in both, and no such range is 0.05 eV wide. Within that stretch it comes nearest at 1.80 eV, where ε is −3.3 + 14i across c and 3.5 + 16i along c."]}, "run_times": {"this_property": ["r²SCAN single point with independent-particle optics (6 atoms, 891 k-points, 86 bands, k·p interpolation between the k-points): 74 s on 4 vCPUs (Intel Xeon)."]}}